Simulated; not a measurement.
{"formula": "FrLiHgPo2", "space_group": "Cmme", "property": "relaxed structure and formation energy", "method": {"name": "r²SCAN+rVV10", "program": "our DFT code", "known_error": "On compounds with a large volume per atom in our tests, it missed measured formation enthalpies by 0.06 eV per atom and volumes by 1.7% on average."}, "notes": ["A learned potential took the relaxation's first steps, and DFT finished it. No distortion of lower symmetry was looked for, except any that an order of spins or orbitals brings, so the crystal may be unstable against one.", "The values with spin–orbit coupling rest on a further run, with no atom moved. All the others leave it out. In our tests on six compounds, our DFT code and VASP differed by 0.01 eV per atom on average in the coupling's effect on the formation energy.", "The hull is built from a list of measured and predicted phases of these elements, in the same method. Most of those were relaxed by a learned potential and then loosely by DFT, which in a few left the potential's cell as it was.", "The density takes Po's mass number as 209.", "Our list of phases has no other structure of this formula, so none was compared.", "Nearly all the compounds of Fr and Po from which the hull is built are copies of like elements' compounds, so a missing competing phase is likelier than usual.", "Polonium and francium have no stable isotopes, so this crystal is radioactive.", "Its two gaps alone don't show whether spin–orbit coupling has inverted the bands.", "Without spin–orbit coupling, the gap in r²SCAN+rVV10 of a compound of Pb, Bi or Po can be far wider than the real one, as it is in PbTe and Bi₂Te₃.", "With spin–orbit coupling a gap in r²SCAN+rVV10 is usually too narrow, unless the bands are inverted, so it needn't be nearer the real one than the gap without."], "values": {"formation_energy_eV_per_atom": -0.709, "energy_above_hull_meV_per_atom": 0, "band_gap_eV": 1.33, "gap_is_direct": true, "least_direct_gap_eV": 1.33, "density_g_per_cm3": 7.31, "volume_Å3_per_atom": 38.56, "magnetic_order": "none", "formation_energy_with_spin_orbit_eV_per_atom": -0.665, "band_gap_with_spin_orbit_eV": 0.77, "least_direct_gap_with_spin_orbit_eV": 0.77, "dimensions_of_bonding": 3, "is_polar": false, "nearest_neighbours_Å": {"Hg–Po": 2.72, "Li–Po": 2.94, "Fr–Po": 4.07}, "neighbours": {"Fr": "8 Po (4 at 4.07 and 4 at 4.14 Å), 2 Hg at 4.30 Å and 2 Fr at 4.57 Å", "Li": "4 Po at 2.94 Å and 2 Li at 3.41 Å", "Hg": "2 Po at 2.72 Å (180° apart), 2 Hg at 3.41 Å, 4 Li at 3.91 Å and 2 Fr at 4.30 Å", "Po": "1 Hg at 2.72 Å, 2 Li at 2.94 Å and 4 Fr (2 at 4.07 and 2 at 4.14 Å)"}, "lowest_mixture_of_other_formulas": [{"formula": "Fr2Hg3Po4", "space_group": "Ibam", "share_of_atoms": 0.6, "formation_energy_eV_per_atom": -0.466, "structure_is_by_analogy": true}, {"formula": "Li2Po", "space_group": "Fm-3m", "share_of_atoms": 0.2, "formation_energy_eV_per_atom": -0.981, "structure_is_by_analogy": true}, {"formula": "FrLiPo", "space_group": "P4/nmm", "share_of_atoms": 0.2, "formation_energy_eV_per_atom": -1.07, "structure_is_by_analogy": true}], "energy_above_that_mixture_meV_per_atom": -20}, "structure": {"cell": {"a": 6.817, "b": 16.072, "c": 7.039}, "sites": [["Fr", "4g", 0, 0.25, 0.2841], ["Li", "4a", 0.25, 0, 0], ["Hg", "4d", 0, 0, 0.5], ["Po", "8m", 0, 0.1149, 0.7841]], "relaxed_in": "r²SCAN+rVV10", "before_relaxation": {"source": "a guess, made by putting other elements into another crystal's structure, with its cell estimated from like compounds, by learned potentials and a fit to DFT's volumes", "space_group": "Cmme", "cell": {"a": 6.959, "b": 16.387, "c": 7.152}, "sites": [["Fr", "4g", 0, 0.25, 0.2873], ["Li", "4a", 0.25, 0, 0], ["Hg", "4d", 0, 0, 0.5], ["Po", "8m", 0, 0.1148, 0.7834]]}}, "notes_on_the_results": {"notes": ["The formation energy is relative to bcc Fr (a calculated form, as the solid has never been made), bcc Li, solid Hg and simple cubic Po.", "The relaxed crystal is itself among the listed phases, one built by analogy with a form of CsLiHgTe₂.", "No moments survive from a start with parallel spins.", "The band gap is direct, at Γ. The valence bands are as high at the zone-boundary point k = (0, 0, 0.5), to within 0.01 eV. Here k is in the reciprocal axes of the conventional cell."]}, "run_times": {"relaxation_and_ground_state": ["The learned potential PET-MAD, first guess at the structure, which DFT may not use (10 atoms): 12 s on 4 vCPUs (Intel Xeon).", "Our DFT code, r²SCAN+rVV10 single point, 2 runs (10 atoms): 34 s (3×3×3 k-mesh) and 95 s (36 k-points, spin-polarised) on 4 vCPUs (Intel Xeon).", "Our DFT code, r²SCAN+rVV10 relaxation, 2 runs (10 atoms): 21 s (120 k-points, 2 steps) and 2.1 min (36 k-points, 20 steps) on 16 vCPUs (Intel Xeon).", "Our DFT code, r²SCAN+rVV10 single point with band energies (10 atoms, 36 k-points, bands at 52 k-points): 18 s on 16 vCPUs (Intel Xeon).", "Our DFT code, r²SCAN+rVV10 single point with band energies, 2 runs (10 atoms, 36 k-points): 35 s (bands at 27 k-points) and 63 s (bands at 22 k-points) on 4 vCPUs (Intel Xeon).", "Our DFT code, r²SCAN+rVV10+SOC single point with band energies, 2 runs (10 atoms, 3×3×3 k-mesh): 56 s (bands at 11 k-points) and 8.4 min (with a search for the band edges over many further k-points) on 16 vCPUs (Intel Xeon).", "Together these used 3.5 vCPU-hours."]}}